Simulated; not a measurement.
{"formula": "Li2PbO3", "space_group": "C2/c", "property": "electric field gradients and quadrupole couplings", "method": {"name": "r²SCAN", "program": "dft", "known_error": "In our tests on 74 crystals, 83 quadrupole couplings of various elements lay typically 10% from the measured ones, and within 25% four times in five, though small ones can be far off."}, "notes": ["The gradients are for atoms at rest. Vzz is the tensor's principal value of largest size. A coupling is the size of eQVzz/h, for the isotope's tabulated quadrupole moment Q (Stone, IAEA, INDC(NDS)-0833, 2021). A site's number counts its element's sites in the structure's order.", "Spin–orbit coupling is left out, which can move the gradients at and beside Pb. In our tests it moved some heavy elements' by next to nothing, and Bi's in Bi₂Se₃ by over half.", "We haven't compared a gradient at Pb1 and Pb2 with measurement, so the known error doesn't cover it.", "The remaining notes are on the crystal's structure and ground state.", "The gap in r²SCAN is typically 20 to 30% too narrow, by our tests."], "structure": {"cell": {"a": 5.478, "b": 9.491, "c": 10.162, "beta": 100.23}, "sites": [["Li", "4c", 0.25, 0.25, 0], ["Li", "4e", 0, 0.5849, 0.25], ["Li", "8f", 0.2286, 0.4245, 0.4988], ["Pb", "4e", 0, 0.2488, 0.25], ["Pb", "4e", 0, 0.9162, 0.25], ["O", "8f", 0.121, 0.0819, 0.1287], ["O", "8f", 0.1292, 0.4109, 0.1249], ["O", "8f", 0.131, 0.2463, 0.6285]], "relaxed_in": "r²SCAN", "starting_structure": "a calculated one from the Open Quantum Materials Database"}, "values": {"sites": {"Li1": {"Vzz_1e21_V_per_m2": -0.123, "asymmetry": 0.56, "Vzz_axis": "at 24° to its shortest bond (to O)", "isotope": "7Li", "quadrupole_coupling_size_MHz": 0.119, "highest_NQR_line_MHz": 0.062}, "Li2": {"Vzz_1e21_V_per_m2": -0.041, "asymmetry": 0.35, "Vzz_axis": "at 40° to its shortest bond (to O)", "isotope": "7Li", "quadrupole_coupling_size_MHz": 0.039, "highest_NQR_line_MHz": 0.02}, "Li3": {"Vzz_1e21_V_per_m2": 0.079, "asymmetry": 0.42, "Vzz_axis": "at 57° to its shortest bond (to O)", "isotope": "7Li", "quadrupole_coupling_size_MHz": 0.077, "highest_NQR_line_MHz": 0.039}, "Pb1": {"Vzz_1e21_V_per_m2": 5.53, "asymmetry": 0.6}, "Pb2": {"Vzz_1e21_V_per_m2": 6.86, "asymmetry": 0.55}, "O1": {"Vzz_1e21_V_per_m2": -7.55, "asymmetry": 0.37, "isotope": "17O", "quadrupole_coupling_size_MHz": 4.68, "highest_NQR_line_MHz": 1.37}, "O2": {"Vzz_1e21_V_per_m2": -7.0, "asymmetry": 0.36, "isotope": "17O", "quadrupole_coupling_size_MHz": 4.33, "highest_NQR_line_MHz": 1.27}, "O3": {"Vzz_1e21_V_per_m2": -7.74, "asymmetry": 0.35, "isotope": "17O", "quadrupole_coupling_size_MHz": 4.79, "highest_NQR_line_MHz": 1.4}}}, "ground_state": {"method": "r²SCAN", "program": "dft", "energy_above_hull_meV_per_atom": 9, "magnetic_order": "none"}, "notes_on_the_results": {"notes": ["The remaining notes are on the crystal's structure and ground state.", "The crystal lies 9 meV per atom above another structure of this formula, one from the Materials Project in space group C2/c too but with its atoms arranged differently."]}, "run_times": {"this_property": ["r²SCAN single point with electric field gradients (24 atoms, 144 k-points): 11 s on 16 vCPUs (AMD EPYC)."]}}